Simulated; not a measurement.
{"material": "amorphous SiO₂/largely crystalline HfO₂ with an oxide layer of 75% Tc and 25% Nb", "family": "dipole layers between amorphous silica and largely crystalline hafnia", "design": {"dopant": "Nb", "codopant": "Tc", "share": 75}, "added_cations_1e14_per_cm2": {"Nb": 1.81, "Tc": 5.44}, "method": "Learned potentials made this structure. NEP89 quenched the two films, and PET-MAD relaxed them, and then, with every mass set to 25 u, melted the middle of the stack at 5000 K, held it at 3200 K for 4.5 ps, cooled it to 1400 K in 9 ps and then to 100 K, and relaxed it. r²SCAN at 500 eV (PAW, Γ point, dipole correction) then relaxed it for up to 12 steps, towards 0.12 eV/Å. Atoms tagged 0 stayed where the potentials put them, and those tagged 2 moved as one body. The undoped stacks' and crystalline oxides' values were calculated beforehand in the DFT code, with the same PAW files. A threshold shift is the vacuum step of a blank, which is the same stack with a layer of HfO₂, less this stack's. In trials with Tc alone, no chain of bonds joined the silica to the hafnia in 8 of 11 cells. The shift of such a cell is that of two separate faces with the oxide between them, and not of a bonded gate stack.", "check_against_measurements": "This method missed its check: for six elements, differences between mean shifts were 0.32 V off, where 0.25 was allowed and predicting no change gives 0.44. That supports a large change's direction, and not its size. The other quantities are unchecked. No measured shift was compared for Nb. No measured shift was compared for Tc.", "limits": "There is no silicon channel, gate metal or fixed charge, and the layer was put at the interface by hand. The potentials have no explicit long-range electrostatics. PET-MAD's energies favour large dipoles more than r²SCAN's do, so it probably exaggerates differences between layers. The slab's free faces can set its gap. The melt's height is fixed by an assumed volume for each oxide, which the added thickness mostly repeats.", "note": "This is one small glass. Its step scatters from glass to glass by 0.6 to 1.2 V, depending on the layer, so only the mean of many is a prediction. A state's shares are as the DFT code divides it among the atoms, and another division would give other shares.", "zero_of_the_shifts": "The blank only adds HfO₂ to HfO₂, which should shift nothing, yet its vacuum step lies 0.26 ± 0.05 V from that of the stack with no layer, for an unknown cause. So the zero of these shifts is unsure by about that much, and those from the blank were mostly more negative than the measured ones.", "left_out_of_the_mean_because": "the gap was under 0.2 eV", "r2SCAN": {"vacuum_step_hafnia_less_silica_eV": -0.912, "slab_gap_eV": 0.036, "highest_filled_state_shares": {"O": 0.33, "Si": 0.0, "Hf": 0.03, "Tc": 0.63, "Nb": 0.01}, "lowest_empty_state_shares": {"O": 0.48, "Si": 0.01, "Hf": 0.01, "Tc": 0.5, "Nb": 0.0}, "threshold_shift_V": -0.79, "largest_force_left_eV_per_angstrom": 0.091, "dopants": {"Nb": {"effective_coordination_number": 5.29, "oxygen_bond_angstrom": 1.97, "share_of_its_oxygens_on_Si": 0.0, "share_of_its_oxygens_on_Hf": 1.0}, "Tc": {"effective_coordination_number": 3.91, "oxygen_bond_angstrom": 1.733, "share_of_its_oxygens_on_Si": 0.04, "share_of_its_oxygens_on_Hf": 0.52}}, "Si_O_Si_bridges": 46, "oxygens_on_one_Si": 4, "O_O_bonds": 1}, "structure_from_the_learned_potentials": {"cell_angstrom": [10.5, 10.5, 32.0], "elements": "O O O O O Si Si Si Si O Si Si O O O O O O O O Si Si O O Si Si O O O O Si O O Si Si O O Si O O Si Si Si Si O Si O O O O O O Si Si O O O Si O O O O O Si O O O O O Si O O Hf O Hf Hf Hf Hf O O O O O O O O O O O Hf O O O O O O O O O O O O O O Hf Hf Hf O O O O O Hf Hf Hf O O O O O Hf Hf Hf Hf Hf Hf O Hf O Hf Hf O O O O O Hf Hf O O Hf O O O O Tc O O O O O O Nb O O Tc O O O O Nb O Tc Tc O O Tc O O O O O Tc O O O O O", "tags": "0110100111100100111001010110001111000011111110111000011100000000001110012211112111212112212221211212122112122121212112121221222211221111212221121111111111111111111111111111111111", "positions_angstrom": [[1.5, 6.109, 8.731], [0.301, 1.949, 11.746], [0.103, 9.959, 11.931], [9.453, 1.032, 5.404], [10.04, 7.557, 12.357], [4.208, 8.184, 6.409], [9.647, 2.476, 6.199], [9.098, 6.368, 12.887], [0.629, 8.458, 11.596], [3.827, 9.401, 10.71], [7.296, 4.087, 9.686], [3.072, 6.487, 8.598], [7.533, 4.379, 8.1], [9.754, 4.995, 12.306], [8.498, 3.562, 5.785], [2.8, 2.696, 7.723], [2.229, 1.64, 10.005], [0.89, 4.016, 10.394], [5.05, 7.346, 11.924], [9.347, 2.106, 7.762], [7.524, 4.675, 6.514], [9.96, 4.68, 10.739], [7.769, 8.031, 7.843], [0.655, 6.821, 18.608], [6.704, 9.218, 7.873], [0.205, 6.98, 9.058], [7.363, 10.145, 18.327], [3.265, 4.152, 5.639], [8.193, 6.123, 6.129], [9.105, 8.671, 5.603], [1.545, 2.682, 11.031], [6.596, 2.687, 10.19], [9.404, 0.527, 9.849], [6.839, 1.691, 11.489], [9.963, 10.041, 5.915], [0.976, 9.902, 5.396], [5.645, 8.907, 6.688], [2.952, 1.328, 8.588], [6.279, 2.445, 12.823], [9.179, 6.308, 14.474], [6.104, 6.082, 11.788], [3.636, 7.878, 11.241], [9.77, 0.749, 11.403], [5.014, 3.395, 13.051], [9.713, 6.04, 9.903], [2.338, 2.895, 6.166], [8.302, 1.162, 11.981], [3.534, 6.736, 10.107], [6.496, 5.363, 10.355], [3.351, 7.867, 7.762], [0.69, 3.065, 6.034], [9.98, 10.101, 7.538], [4.397, 5.188, 6.277], [5.015, 10.231, 10.002], [5.931, 9.119, 9.279], [7.524, 6.524, 12.44], [5.934, 4.643, 6.074], [2.359, 10.478, 6.011], [3.961, 5.355, 7.845], [3.424, 9.337, 5.589], [2.252, 0.192, 7.643], [2.692, 1.472, 5.416], [4.458, 0.77, 8.851], [8.807, 7.499, 6.736], [10.143, 7.243, 7.599], [4.354, 6.725, 5.662], [0.54, 8.27, 9.973], [8.755, 3.737, 10.291], [5.889, 0.439, 11.148], [9.003, 0.622, 8.319], [7.481, 0.161, 7.889], [2.176, 8.025, 12.015], [3.891, 4.941, 26.175], [5.041, 3.19, 26.6], [7.593, 8.14, 18.714], [4.412, 6.536, 20.071], [0.36, 6.885, 20.654], [7.855, 8.443, 22.484], [10.291, 3.2, 26.604], [1.325, 9.943, 22.96], [6.782, 6.693, 22.916], [1.51, 3.226, 22.874], [2.599, 3.197, 26.551], [6.168, 6.798, 18.986], [5.362, 4.941, 24.786], [6.577, 3.069, 22.935], [9.706, 8.107, 21.788], [5.361, 8.443, 24.784], [10.288, 10.198, 26.599], [5.416, 10.143, 21.042], [7.846, 10.197, 26.549], [7.888, 8.447, 24.592], [5.362, 1.444, 24.781], [4.874, 10.194, 18.977], [2.597, 10.194, 26.547], [4.355, 8.363, 20.94], [0.519, 5.017, 21.333], [2.641, 1.449, 24.592], [10.116, 4.486, 16.626], [2.639, 8.448, 24.587], [3.821, 2.559, 12.281], [5.038, 10.193, 26.596], [5.036, 6.691, 26.599], [3.448, 7.261, 18.3], [5.719, 4.873, 22.587], [1.227, 10.199, 25.074], [2.991, 1.738, 22.474], [7.89, 4.945, 24.594], [10.287, 6.696, 26.6], [3.833, 10.334, 22.397], [7.845, 6.7, 26.55], [3.722, 9.67, 16.464], [6.48, 3.193, 25.074], [7.97, 1.574, 22.483], [1.23, 3.2, 25.076], [6.577, 10.183, 22.856], [2.43, 6.45, 20.666], [7.891, 1.449, 24.593], [9.49, 1.281, 20.81], [7.848, 3.197, 26.551], [2.411, 5.094, 22.385], [3.889, 8.442, 26.172], [9.14, 8.446, 26.177], [0.046, 3.054, 21.267], [6.476, 6.693, 25.075], [9.143, 4.946, 26.178], [2.595, 6.698, 26.543], [3.894, 1.443, 26.175], [1.506, 6.86, 22.966], [8.626, 5.821, 16.266], [6.478, 10.194, 25.074], [0.111, 8.448, 24.787], [6.715, 5.563, 15.378], [3.953, 3.601, 22.468], [9.492, 9.716, 19.58], [8.712, 7.46, 17.223], [9.143, 1.448, 26.179], [2.759, 8.452, 22.33], [0.113, 1.452, 24.788], [2.64, 4.943, 24.59], [1.225, 6.697, 25.071], [9.116, 10.27, 22.68], [7.057, 1.063, 20.562], [0.111, 4.947, 24.785], [7.73, 4.738, 17.776], [5.053, 5.08, 15.612], [4.327, 1.662, 20.72], [4.87, 4.785, 17.252], [4.687, 3.539, 14.673], [9.379, 2.857, 22.789], [3.565, 2.093, 18.026], [5.324, 4.913, 12.636], [0.099, 10.143, 21.47], [1.401, 8.78, 20.782], [1.39, 1.323, 21.245], [4.401, 2.789, 19.301], [5.812, 0.836, 16.466], [6.995, 8.794, 20.694], [1.495, 9.348, 17.861], [5.974, 5.022, 20.646], [7.639, 5.057, 19.561], [8.698, 3.824, 20.35], [5.191, 9.971, 17.226], [1.85, 7.727, 17.66], [1.629, 7.304, 16.056], [6.145, 8.529, 16.975], [8.444, 0.741, 19.263], [2.635, 3.391, 12.069], [0.978, 2.022, 16.582], [8.964, 1.839, 18.147], [0.72, 3.291, 19.082], [2.3, 4.372, 17.018], [0.898, 3.5, 17.353], [8.752, 6.579, 19.847], [6.029, 2.928, 18.881], [4.18, 6.189, 22.313], [4.066, 6.343, 15.169], [3.668, 4.324, 19.696]]}, "structure_after_r2SCAN": {"cell_angstrom": [10.5, 10.5, 32.0], "elements": "O O O O O Si Si Si Si O Si Si O O O O O O O O Si Si O O Si Si O O O O Si O O Si Si O O Si O O Si Si Si Si O Si O O O O O O Si Si O O O Si O O O O O Si O O O O O Si O O Hf O Hf Hf Hf Hf O O O O O O O O O O O Hf O O O O O O O O O O O O O O Hf Hf Hf O O O O O Hf Hf Hf O O O O O Hf Hf Hf Hf Hf Hf O Hf O Hf Hf O O O O O Hf Hf O O Hf O O O O Tc O O O O O O Nb O O Tc O O O O Nb O Tc Tc O O Tc O O O O O Tc O O O O O", "tags": "0110100111100100111001010110001111000011111110111000011100000000001110012211112111212112212221211212122112122121212112121221222211221111212221121111111111111111111111111111111111", "positions_angstrom": [[1.5, 6.109, 8.731], [0.295, 1.903, 11.75], [0.034, 9.911, 11.948], [9.453, 1.032, 5.404], [10.063, 7.503, 12.478], [4.208, 8.184, 6.409], [9.647, 2.476, 6.199], [9.068, 6.335, 12.999], [0.599, 8.413, 11.65], [3.816, 9.394, 10.702], [7.286, 4.093, 9.691], [3.072, 6.487, 8.598], [7.533, 4.379, 8.1], [9.714, 4.978, 12.354], [8.498, 3.562, 5.785], [2.8, 2.696, 7.723], [2.216, 1.646, 9.995], [0.859, 4.008, 10.444], [5.05, 7.352, 11.914], [9.347, 2.106, 7.762], [7.524, 4.675, 6.514], [9.93, 4.678, 10.787], [7.769, 8.031, 7.843], [0.428, 6.858, 18.819], [6.704, 9.218, 7.873], [0.192, 6.961, 9.069], [6.963, 9.959, 18.517], [3.265, 4.152, 5.639], [8.193, 6.123, 6.129], [9.105, 8.671, 5.603], [1.524, 2.663, 11.041], [6.582, 2.687, 10.174], [9.403, 0.518, 9.846], [6.82, 1.7, 11.484], [9.963, 10.041, 5.915], [0.976, 9.902, 5.396], [5.645, 8.907, 6.688], [2.952, 1.328, 8.588], [6.276, 2.464, 12.816], [9.042, 6.222, 14.586], [6.108, 6.09, 11.802], [3.627, 7.876, 11.248], [9.746, 0.72, 11.409], [5.003, 3.408, 13.046], [9.704, 6.016, 9.912], [2.338, 2.895, 6.166], [8.281, 1.157, 11.966], [3.531, 6.738, 10.106], [6.498, 5.371, 10.363], [3.351, 7.867, 7.762], [0.69, 3.065, 6.034], [9.98, 10.101, 7.538], [4.397, 5.188, 6.277], [5.008, 10.226, 10.003], [5.93, 9.119, 9.277], [7.524, 6.533, 12.454], [5.934, 4.643, 6.074], [2.359, 10.478, 6.011], [3.961, 5.355, 7.845], [3.424, 9.337, 5.589], [2.252, 0.192, 7.643], [2.692, 1.472, 5.416], [4.458, 0.77, 8.851], [8.807, 7.499, 6.736], [10.143, 7.243, 7.599], [4.354, 6.725, 5.662], [0.496, 8.229, 10.022], [8.733, 3.733, 10.316], [5.876, 0.441, 11.146], [9.003, 0.622, 8.319], [7.481, 0.161, 7.889], [2.168, 8.016, 12.021], [3.539, 4.82, 26.4], [4.689, 3.069, 26.825], [7.378, 8.06, 18.949], [4.097, 6.419, 20.328], [0.037, 6.76, 20.873], [7.508, 8.307, 22.714], [9.939, 3.079, 26.829], [0.987, 9.882, 23.181], [6.43, 6.557, 23.138], [1.129, 3.098, 23.107], [2.247, 3.077, 26.776], [5.934, 6.69, 19.307], [5.01, 4.82, 25.011], [6.205, 2.919, 23.17], [9.358, 7.967, 22.028], [5.009, 8.322, 25.008], [9.936, 10.078, 26.824], [5.081, 10.018, 21.238], [7.494, 10.076, 26.774], [7.536, 8.326, 24.817], [5.01, 1.324, 25.006], [4.484, 10.035, 19.194], [2.245, 10.074, 26.771], [3.992, 8.23, 21.213], [0.146, 4.901, 21.589], [2.289, 1.329, 24.816], [9.848, 4.455, 16.844], [2.287, 8.328, 24.812], [3.856, 2.579, 12.191], [4.686, 10.072, 26.821], [4.684, 6.57, 26.823], [3.191, 7.185, 18.565], [5.391, 4.726, 22.775], [0.875, 10.079, 25.298], [2.595, 1.603, 22.674], [7.538, 4.825, 24.819], [9.935, 6.575, 26.825], [3.511, 10.25, 22.625], [7.493, 6.579, 26.774], [3.431, 9.33, 16.732], [6.128, 3.073, 25.299], [7.582, 1.433, 22.686], [0.878, 3.079, 25.3], [6.236, 10.046, 23.104], [2.103, 6.196, 20.82], [7.539, 1.328, 24.818], [9.099, 1.181, 21.034], [7.496, 3.076, 26.776], [2.055, 4.964, 22.6], [3.537, 8.322, 26.397], [8.788, 8.325, 26.402], [-0.362, 2.955, 21.505], [6.124, 6.572, 25.3], [8.791, 4.825, 26.403], [2.243, 6.577, 26.767], [3.542, 1.322, 26.4], [1.197, 6.755, 23.171], [8.374, 5.802, 16.401], [6.126, 10.074, 25.299], [-0.241, 8.328, 25.012], [6.49, 5.605, 15.449], [3.573, 3.447, 22.655], [9.108, 9.555, 19.843], [8.459, 7.397, 17.397], [8.791, 1.328, 26.403], [2.4, 8.414, 22.589], [-0.239, 1.331, 25.012], [2.288, 4.822, 24.814], [0.873, 6.576, 25.296], [8.784, 10.145, 22.917], [6.638, 0.92, 20.819], [-0.241, 4.826, 25.01], [7.417, 4.721, 17.895], [4.837, 5.053, 15.652], [3.91, 1.544, 20.878], [4.643, 4.688, 17.267], [4.585, 3.523, 14.639], [8.968, 2.762, 23.007], [3.192, 1.9, 18.168], [5.323, 4.929, 12.647], [-0.304, 10.019, 21.651], [1.068, 8.646, 21.037], [0.992, 1.204, 21.439], [4.065, 2.595, 19.419], [5.469, 0.558, 16.628], [6.648, 8.661, 20.949], [1.315, 9.399, 18.252], [5.654, 4.816, 20.84], [7.302, 4.983, 19.698], [8.353, 3.735, 20.497], [4.906, 9.719, 17.472], [1.639, 7.792, 17.929], [1.38, 7.43, 16.317], [5.846, 8.268, 17.215], [8.07, 0.66, 19.45], [2.622, 3.343, 12.088], [0.648, 1.973, 16.754], [8.543, 1.701, 18.268], [0.4, 3.208, 19.273], [2.03, 4.274, 17.257], [0.604, 3.436, 17.558], [8.513, 6.442, 20.034], [5.685, 2.717, 18.969], [3.853, 6.006, 22.5], [3.782, 6.26, 15.192], [3.39, 4.147, 19.752]]}, "run_times": ["melt and quench of 2 cells with the learned potential PET-MAD, 64 runs (178 atoms): 2,289 to 5,426 s each on 4 vCPUs (AMD EPYC, Intel Xeon).", "r²SCAN relaxation, 127 runs (178 atoms): 216 to 880 s each on 16 vCPUs (AMD EPYC, Intel Xeon).", "HSE06 single point, 4 runs (178 atoms): 954 to 1,669 s each on 16 vCPUs (AMD EPYC, Intel Xeon)."]}